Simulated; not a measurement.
{"formula": "Ag2CuAlO4", "space_group": "P2/m", "property": "relaxed structure and formation energy", "method": {"name": "r²SCAN", "program": "dft", "known_error": "On oxides and halides in our tests, it missed measured formation enthalpies by 0.07 eV per atom and volumes by 1% on average. Its competing phases and elements may have used any of our builds. Put on one zero, their energies agreed within 0.13 meV per atom in nine of ten, but about one magnetic run in fifty ended in another state."}, "notes": ["A learned potential took the relaxation's first steps, and DFT finished it. No distortion of lower symmetry was looked for, except any that an order of spins or orbitals brings, so the crystal may be unstable against one.", "The hull is built from a list of measured and predicted phases of these elements, in the same method. Most of those were relaxed by a learned potential and then loosely by DFT, which in a few left the potential's cell as it was.", "In our tests the cohesive energies of 22 transition metals missed by 0.4 eV per atom on average, and a compound carries its elements' errors in proportion.", "A label such as Ag1 counts that element's sites, in the structure's order.", "The formation energy is relative to fcc Ag, fcc Cu, fcc Al and O₂ molecules.", "Our list of phases has no other structure of this formula, so none was compared.", "r²SCAN binds monovalent Cu in oxides too weakly against divalent Cu and the metal, by about 0.1 eV for each Cu atom in our test against measurement. So it makes Cu₂O unstable against CuO and Cu, though the real one is stable.", "Its gap is called direct or indirect in the zone of the magnetic cell, which is twice as large as the crystal's primitive cell and folds its bands.", "r²SCAN can choose the wrong magnetic order, or give one to a crystal that really has none."], "caution": "Some of these results are doubtful; see the notes after them.", "values": {"formation_energy_eV_per_atom": -1.348, "energy_above_hull_meV_per_atom": 0, "cohesive_energy_eV_per_atom": 4.42, "band_gap_eV": 0.53, "gap_is_direct": false, "least_direct_gap_eV": 0.81, "density_g_per_cm3": 6.78, "volume_Å3_per_atom": 11.34, "magnetic_order": "antiferromagnetic", "kind_of_order_is_decided_in_this_method": true, "net_moment_μB_per_formula_unit": 0.0, "dimensions_of_bonding": 3, "is_polar": false, "nearest_neighbours_Å": {"Al–O": 1.9, "Cu–O": 1.98, "Ag–O": 2.08}, "neighbours": {"Ag1": "2 O at 2.08 Å (180° apart) and 6 Ag at 2.92 Å", "Ag2": "2 O at 2.09 Å (180° apart) and 6 Ag at 2.92 Å", "Cu": "6 O (4 at 1.98 and 2 at 2.00 Å) [CuO₆ octahedron, angles 81 to 99°]", "Al": "6 O (2 at 1.90 and 4 at 1.92 Å) [AlO₆ octahedron, angles 81 to 99°]", "O1": "1 Al at 1.90 Å, 2 Cu at 1.98 Å and 1 Ag at 2.08 Å", "O2": "2 Al at 1.92 Å, 1 Cu at 2.00 Å and 1 Ag at 2.09 Å"}, "shortest_distances_of_other_pairs_Å": {"Cu–Cu": 2.92, "Al–Al": 2.92, "Cu–Al": 2.92, "Ag–Cu": 3.5, "Ag–Al": 3.5}, "lowest_mixture_of_other_formulas": [{"formula": "AgAlO2", "space_group": "P6_3/mmc", "share_of_atoms": 0.5, "formation_energy_eV_per_atom": -2.182, "structure_is_from": "the Materials Project"}, {"formula": "AgCuO2", "space_group": "P6_3/mmc", "share_of_atoms": 0.5, "formation_energy_eV_per_atom": -0.511}], "energy_above_that_mixture_meV_per_atom": -2}, "structure": {"cell": {"a": 5.064, "b": 2.917, "c": 6.367, "beta": 105.37}, "sites": [["Ag", "1a", 0, 0, 0], ["Ag", "1e", 0.5, 0.5, 0], ["Cu", "1f", 0, 0.5, 0.5], ["Al", "1g", 0.5, 0, 0.5], ["O", "2m", 0.1261, 0, 0.3392], ["O", "2n", 0.3985, 0.5, 0.6597]], "relaxed_in": "r²SCAN", "before_relaxation": {"source": "a calculated one, made by putting other elements into a structure from the Materials Project or the Crystallography Open Database and relaxing it with the learned potential PET-OMat", "space_group": "P2/m", "cell": {"a": 5.151, "b": 2.964, "c": 6.408, "beta": 105.87}, "sites": [["Ag", "1a", 0, 0, 0], ["Ag", "1e", 0.5, 0.5, 0], ["Cu", "1f", 0, 0.5, 0.5], ["Al", "1g", 0.5, 0, 0.5], ["O", "2m", 0.1277, 0, 0.3391], ["O", "2n", 0.4026, 0.5, 0.6603]]}}, "notes_on_the_results": {"notes": ["Through its 6 O, Cu shares edges with 2 Cu and 4 Al. Through its 6 O, Al shares edges with 4 Cu and 2 Al. That count leaves out Ag.", "The AgCuO₂ in the mixture lies 28 meV per atom below a measured form, which is in space group C2/m (COD 1509290).", "Without a U, the gap in r²SCAN of a compound with moments on an open d shell can be several times too narrow."]}, "run_times": {"relaxation_and_ground_state": ["The learned potential PET-MAD, first guess at the structure, which DFT may not use (8 atoms): 10 s on 4 vCPUs (AMD EPYC).", "r²SCAN single point, 10 runs (8 atoms): from 8 s (288 k-points, spin-polarised, light settings) to 22 s (320 k-points, spin-polarised, light settings) on 4 vCPUs (AMD EPYC), summing to 2.5 min.", "r²SCAN single point, 12 runs (spin-polarised): from 9 s (16 atoms, 144 k-points, light settings) to 28 s (16 atoms, 480 k-points) on 16 vCPUs (AMD EPYC), summing to 2.9 min.", "r²SCAN relaxation, 2 runs (spin-polarised): 16 s (8 atoms, 420 k-points, 7 steps) and 39 s (16 atoms, 480 k-points, 5 steps) on 16 vCPUs (AMD EPYC).", "r²SCAN single point with band energies, 3 runs (16 atoms, 480 k-points, spin-polarised): from 24 s (bands at 20 k-points) to 40 s (bands at 205 k-points) on 16 vCPUs (AMD EPYC), summing to 96 s.", "Together these used 97 vCPU-minutes."]}}